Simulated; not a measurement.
{"material": "amorphous Si₃₇Al₃₅La₂₈ oxide", "nominal_atomic_percent": {"Al": 13.04, "La": 10.43, "O": 62.76, "Si": 13.78}, "how_its_cells_were_made": "The learned potential PET-MAD-S 1.6 cooled 6 melts of about 102 atoms (starting temperature 3900 to 4400 K) at 85 to 96 K/ps, with its pressure corrected to DFT's, to 45% of their starting temperature, and then to 300 K in a few ps. VASP, in r²SCAN+rVV10 without spin, then relaxed each glass's atoms and volume at 0 K. Springs kept the hot anions from pairing. So fast a quench leaves more disorder than a real glass has, and the composition may really crystallise or unmix.", "cell": "Number 3 of 6. One cell's values scatter about the glass's.", "atoms_in_the_cell": {"Al": 13, "La": 11, "O": 64, "Si": 14}, "structure": {"method": "A learned potential's quench, last relaxed in r²SCAN+rVV10 by our DFT code.", "cubic_cell_side_angstrom": 11.152, "positions_angstrom": {"Al": [[3.11, 7.21, 7.2], [3.16, 7.73, 0.69], [0.6, 8.39, 7.59], [2.03, 4.28, 7.42], [6.47, 8.3, 0.66], [5.41, 0.33, 7.66], [3.04, 1.53, 6.44], [4.23, 2.96, 8.96], [3.32, 2.29, 0.85], [1.89, 6.28, 9.7], [6.46, 10.67, 5.16], [4.81, 1.81, 3.88], [6.52, 7.29, 5.42]], "La": [[4.63, 9.15, 3.25], [5.68, 5.24, 10.77], [1.48, 2.53, 3.63], [0.33, 9.79, 2.42], [0.17, 4.17, 0.08], [8.12, 7.97, 8.52], [6.25, 0.96, 10.81], [10.55, 10.96, 9.56], [9.14, 1.56, 3.01], [9.91, 3.51, 7.11], [4.31, 4.99, 4.36]], "O": [[4.54, 7.94, 7.85], [4.78, 8.08, 1.21], [5.63, 4.85, 2.17], [5.0, 4.48, 8.48], [2.46, 9.39, 0.82], [9.04, 7.19, 10.45], [10.63, 1.29, 7.57], [8.79, 9.76, 6.98], [9.83, 5.83, 4.75], [8.08, 10.75, 4.55], [6.03, 8.97, 5.36], [9.69, 3.54, 9.53], [2.96, 2.75, 7.76], [10.39, 3.54, 3.57], [9.51, 2.85, 0.84], [3.85, 9.68, 9.85], [10.62, 8.57, 9.04], [7.38, 9.84, 0.1], [10.6, 7.27, 6.82], [6.18, 2.78, 4.48], [8.1, 7.13, 6.15], [7.21, 5.74, 8.52], [6.87, 9.12, 2.34], [8.59, 1.17, 10.12], [0.93, 7.29, 4.07], [7.16, 3.26, 10.71], [9.27, 10.46, 2.09], [3.62, 2.49, 5.05], [3.96, 0.15, 6.81], [3.61, 7.32, 4.51], [1.87, 7.48, 8.47], [9.67, 8.61, 4.68], [4.18, 3.16, 10.71], [8.32, 5.07, 2.77], [1.48, 1.07, 5.81], [10.94, 5.72, 2.33], [7.13, 0.67, 1.83], [2.31, 9.51, 3.88], [8.62, 2.36, 5.43], [1.55, 0.04, 10.2], [10.77, 9.07, 0.33], [0.74, 3.82, 6.37], [5.76, 5.85, 6.23], [1.56, 4.68, 9.1], [6.03, 10.06, 8.5], [10.49, 10.98, 5.26], [5.99, 7.96, 10.03], [5.32, 1.63, 8.78], [2.13, 6.95, 1.84], [6.38, 6.68, 3.78], [6.56, 0.91, 6.37], [3.75, 0.58, 0.37], [0.6, 10.17, 7.44], [1.99, 8.28, 6.26], [6.92, 3.57, 6.94], [3.36, 6.5, 10.6], [0.23, 0.87, 2.77], [3.95, 2.33, 2.48], [7.08, 6.68, 1.1], [2.09, 4.91, 3.51], [1.7, 2.9, 1.07], [5.26, 0.14, 4.05], [0.48, 6.62, 10.69], [3.02, 5.54, 6.69]], "Si": [[2.2, 8.13, 4.68], [9.82, 5.02, 3.36], [6.88, 5.83, 2.48], [8.7, 2.75, 10.57], [9.2, 10.01, 5.46], [0.26, 0.31, 6.53], [10.51, 7.81, 10.53], [1.29, 6.17, 2.92], [5.02, 8.88, 9.06], [9.62, 7.22, 5.56], [6.23, 4.96, 7.53], [7.06, 2.41, 5.78], [7.74, 10.31, 1.67], [2.85, 10.54, 10.85]]}}, "density": {"method": "The volume that VASP's r²SCAN+rVV10 gave after the learned potential's quench.", "known_error": "It was 4% from the measured density (root mean square) in 45 oxide glasses and dense films.", "g_per_cm3": 3.95}, "thermal_conductivity": {"method": "Calculated by the harmonic theory of Allen and Feldman, in r²SCAN+rVV10 without spin, by our plane-wave PAW DFT code. That relaxed the cell's atoms again at its volume, to 0.003 eV/Å, and found its force constants by perturbation theory, at 500 eV and Γ. They were interpolated to 4×4×4 wavevectors, with the long-ranged forces of the Born charges. A mode's diffusivity sums its couplings to the others by the heat flux, and we gave that sum's delta function a Gaussian's standard deviation of 1.3 meV, which is four spacings of the lower half of the modes. The modes have Bose–Einstein statistics, and the structure is frozen at every temperature. Anharmonicity, the long free paths of sound waves, any electrons' heat and a film's interfaces are left out.", "known_error": "It usually reads low, and it failed its check on films. For about 55 bulk oxide glasses at room temperature, it gave a median 0.8 of the measured value, and 0.65 to 1.1 for eight in ten. About a quarter of those were measured as diffusivities, which we multiplied by our own heat capacities. For 19 oxide and nitride films the median was 0.8 too, but that range was 0.5 to 1.6, and it predicted the changes between one laboratory's films no better than assuming none. In–Zn and In–Ga–Zn oxides read 0.45 to 0.75, and no oxide of Hf or Zr could be checked. Other temperatures are nearly unchecked, and the cold values can be much lower still, as Si₃N₄'s was at 100 K.", "at_300_k_w_per_m_k": 0.734, "along_x_y_and_z_at_300_k_w_per_m_k": [0.722, 0.752, 0.729], "by_temperature_w_per_m_k": {"100 K": 0.37, "150 K": 0.511, "200 K": 0.611, "250 K": 0.682, "300 K": 0.734, "400 K": 0.802, "500 K": 0.843, "600 K": 0.869}}, "dielectric_response": {"method": "Perturbation theory in r²SCAN+rVV10 by our DFT code, on a shifted 2×2×2 mesh, with the ions' part from the harmonic modes at Γ. One soft mode can dominate that part in a cell.", "known_error": "These weren't themselves checked against measurements. In 356 oxide cells both constants were a median 2% above those of a method in VASP, whose static constant erred by about 25% against measured oxides. That one was 1.6 to 1.8 times too high for five of nine films with much La or Zr, and only 0.4 to 0.6 of the four highest measured constants, those of Nb₂O₅, SrTa₂O₆, LaLuO₃ and a bismuth borate.", "electronic_dielectric_constant": 2.98, "static_dielectric_constant": 10.0, "mean_born_charges_e": {"Al": 2.71, "La": 3.95, "O": -1.92, "Si": 3.17}}, "run_times": ["r²SCAN+rVV10 relaxation, perturbation theory with a field and Allen–Feldman sums in our DFT code (102 atoms): 524 s on 16 vCPUs (AMD EPYC)."]}